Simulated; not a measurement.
{"formula": "K2Cu2HfTe4", "space_group": "C2/m", "property": "band gap", "method": {"name": "HSE06, without phonons or spin–orbit coupling, but for the values that name the coupling", "program": "dft", "known_error": "In our tests HSE06 closed several narrow gaps, of up to 0.3 eV, and an optical one of 0.75 eV. A zero can also be false where the real crystal has a lower symmetry."}, "notes": ["The calculation keeps the crystal's symmetry, so it could miss a gap that needs orbitals or charges to order, or atoms to pair.", "The remaining notes are on the crystal's structure and ground state.", "r²SCAN+rVV10 puts Cu's and Ag's filled d levels too high, so such a compound's gap is typically 0.6 to 1.1 eV too narrow, and can close."], "structure": {"cell": {"a": 15.472, "b": 4.159, "c": 8.241, "beta": 109.89}, "sites": [["K", "4i", 0.1343, 0, 0.5638], ["Cu", "4i", 0.3088, 0, 0.0092], ["Hf", "2a", 0, 0, 0], ["Te", "4i", 0.1962, 0, 0.1883], ["Te", "4i", 0.4797, 0, 0.2306]], "relaxed_in": "r²SCAN+rVV10", "starting_structure": "a calculated one from the Alexandria database"}, "values": {"band_gap_eV": 0.0, "band_gap_with_spin_orbit_eV": 0.0}, "ground_state": {"method": "r²SCAN+rVV10", "program": "dft", "energy_above_hull_meV_per_atom": 0, "band_gap_eV": 0.0, "band_gap_with_spin_orbit_eV": 0.0, "magnetic_order": "none"}, "notes_on_the_results": {"notes": ["The bands touch, cross or nearly do, so any gap is under 0.05 eV.", "The band edges aren't followed once the gap has closed, so how far the bands overlap or have crossed is unknown.", "When HSE06 is made self-consistent with spin–orbit coupling, any gap is still under 0.05 eV."]}, "run_times": {"this_property": ["HSE06 single point with band energies (9 atoms, 80 k-points, bands at 5 k-points): 39 s on 16 vCPUs (AMD EPYC).", "HSE06 single point (9 atoms, 80 k-points): 32 s on 16 vCPUs (Intel Xeon).", "HSE06+SOC single point with band energies (9 atoms, 80 k-points, bands at 1 k-point): 7.0 min on 32 vCPUs (Intel Xeon).", "Together these used 4.0 vCPU-hours."]}}